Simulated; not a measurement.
{"formula": "Ge5Te4Se", "space_group": "I4/mmm", "property": "shifts of the vibrations at Γ with pressure", "method": {"name": "harmonic modes at Γ, from force constants by displacements in r²SCAN+rVV10, in cells with 1% less and more volume, with the shape and atoms relaxed", "program": "The DFT code, with our own scripts for the modes and their slopes", "known_error": "In our tests on 14 insulators without moments, half of 62 measured slopes, all under 10 cm⁻¹ per GPa, were met within 0.4, and nine in ten within 1.1."}, "notes": ["A Grüneisen parameter is −d ln ν/d ln V, and a slope is that times the frequency over the bulk modulus, both at zero pressure and 0 K.", "A line whose frequency is imaginary or zero is given no shift.", "Under 50 cm⁻¹ neither a Grüneisen parameter nor a slope counts as a value, since a small error in the forces can change them much.", "In our tests, two codes' Grüneisen parameters differed by up to 0.15 for lines above 170 cm⁻¹, and mostly by up to 0.4 for those from 90 to 150, and none under 90 was compared. For a line near 90 cm⁻¹ that pressure softens fast, they were −5.9 and −4.4.", "Polar modes are taken at their transverse frequencies.", "A negative frequency is an imaginary one.", "The k-points can move a metal's low modes far: in our tests a denser mesh raised one by half in one metal, and made a large imaginary one real in another.", "The values leave out spin–orbit coupling."], "caution": "Some of these results are doubtful; see the notes after them.", "structure": {"cell": {"a": 4.158, "c": 29.33}, "sites": [["Ge", "2a", 0, 0, 0], ["Ge", "4e", 0, 0, 0.2013], ["Ge", "4e", 0, 0, 0.4046], ["Te", "4e", 0, 0, 0.0994], ["Te", "4e", 0, 0, 0.3012], ["Se", "2b", 0, 0, 0.5]], "relaxed_in": "r²SCAN+rVV10", "starting_structure": "a calculated one from the Materials Project"}, "values": {"highest_mode_slope_cm-1_per_GPa": null, "highest_mode_gruneisen_parameter": null, "least_gruneisen_parameter_of_modes_from_50_cm-1": null, "modes": [{"frequency_cm-1": -119, "symmetry": "Eu", "allowed_in": "infrared", "gruneisen_parameter": null, "slope_cm-1_per_GPa": null, "kinetic_energy_and_motion": "Ge 60%, Se 31%"}, {"frequency_cm-1": -106, "symmetry": "A2u", "allowed_in": "infrared", "gruneisen_parameter": null, "slope_cm-1_per_GPa": null, "kinetic_energy_and_motion": "Ge 63%, Te 27%; stretches Ge–Te"}, {"frequency_cm-1": -79, "symmetry": "Eu", "allowed_in": "infrared", "gruneisen_parameter": null, "slope_cm-1_per_GPa": null, "kinetic_energy_and_motion": "Ge 71%, Te 25%; stretches Ge–Te"}, {"frequency_cm-1": -22, "symmetry": "Eu", "allowed_in": "infrared", "gruneisen_parameter": null, "slope_cm-1_per_GPa": null, "kinetic_energy_and_motion": "Ge 100%; stretches Ge–Te"}, {"frequency_cm-1": -16, "symmetry": "Eg", "allowed_in": "Raman", "gruneisen_parameter": null, "slope_cm-1_per_GPa": null, "kinetic_energy_and_motion": "Ge 96%; stretches Ge–Te"}, {"frequency_cm-1": 16, "symmetry": "Eg", "allowed_in": "Raman", "gruneisen_parameter": null, "slope_cm-1_per_GPa": null, "kinetic_energy_and_motion": "Ge 99%; stretches Ge–Te"}, {"frequency_cm-1": 45, "symmetry": "Eg", "allowed_in": "Raman", "gruneisen_parameter": null, "slope_cm-1_per_GPa": null, "kinetic_energy_and_motion": "Te 96%"}, {"frequency_cm-1": 46, "symmetry": "Eu", "allowed_in": "infrared", "gruneisen_parameter": null, "slope_cm-1_per_GPa": null, "kinetic_energy_and_motion": "Te 49%, Se 29%, Ge 22%"}, {"frequency_cm-1": 69, "symmetry": "Eu", "allowed_in": "infrared", "gruneisen_parameter": null, "slope_cm-1_per_GPa": null, "kinetic_energy_and_motion": "Te 63%, Se 29%"}, {"frequency_cm-1": 74, "symmetry": "Eg", "allowed_in": "Raman", "gruneisen_parameter": null, "slope_cm-1_per_GPa": null, "kinetic_energy_and_motion": "Te 99%"}, {"frequency_cm-1": 76, "symmetry": "A1g", "allowed_in": "Raman", "gruneisen_parameter": null, "slope_cm-1_per_GPa": null, "kinetic_energy_and_motion": "Ge 95%"}, {"frequency_cm-1": 76, "symmetry": "A2u", "allowed_in": "infrared", "gruneisen_parameter": null, "slope_cm-1_per_GPa": null, "kinetic_energy_and_motion": "Ge 93%; stretches Ge–Te"}, {"frequency_cm-1": 93, "symmetry": "A2u", "allowed_in": "infrared", "gruneisen_parameter": null, "slope_cm-1_per_GPa": null, "kinetic_energy_and_motion": "Te 73%, Ge 25%"}, {"frequency_cm-1": 97, "symmetry": "A1g", "allowed_in": "Raman", "gruneisen_parameter": null, "slope_cm-1_per_GPa": null, "kinetic_energy_and_motion": "Te 69%, Ge 31%"}, {"frequency_cm-1": 99, "symmetry": "A1g", "allowed_in": "Raman", "gruneisen_parameter": null, "slope_cm-1_per_GPa": null, "kinetic_energy_and_motion": "Te 92%"}, {"frequency_cm-1": 104, "symmetry": "A2u", "allowed_in": "infrared", "gruneisen_parameter": null, "slope_cm-1_per_GPa": null, "kinetic_energy_and_motion": "Se 63%, Te 24%"}, {"frequency_cm-1": 134, "symmetry": "A1g", "allowed_in": "Raman", "gruneisen_parameter": null, "slope_cm-1_per_GPa": null, "kinetic_energy_and_motion": "Ge 65%, Te 35%; stretches Ge–Te"}, {"frequency_cm-1": 159, "symmetry": "A2u", "allowed_in": "infrared", "gruneisen_parameter": null, "slope_cm-1_per_GPa": null, "kinetic_energy_and_motion": "Ge 68%, Se 17%; stretches Ge–Te"}], "bulk_modulus_GPa": 57, "percent_change_of_axes_for_1_percent_of_volume": {"a": 0.33, "c": 0.35}}, "measured": ["Measured on Ge5Te4Se (alloy, R3m): bulk modulus 45 GPa (synchrotron powder XRD in a diamond anvil cell)."], "ground_state": {"method": "r²SCAN+rVV10", "program": "dft", "energy_above_hull_meV_per_atom": 70, "magnetic_order": "none"}, "notes_on_the_results": {"notes": ["The line at 16 cm⁻¹ would turn imaginary within the range of volume, so its slope holds only close to the relaxed crystal.", "An imaginary frequency means that in r²SCAN+rVV10 the crystal would distort along that vibration. Moving the atoms along the vibration at 119i cm⁻¹ would lower the space group to Imm2 or Fmm2, or further, depending on how its components are combined.", "No shift counts as a value, since the structure is unstable as calculated.", "Its harmonic spectrum, by frozen waves, has a mode of 118i cm⁻¹ at Γ, so the crystal may distort at 0 K, and all of this is for the undistorted structure.", "The remaining notes are on the crystal's structure and ground state.", "In r²SCAN+rVV10, a gap as narrow as this crystal's is often half the real one, or less."]}, "run_times": {"this_property": ["r²SCAN+rVV10 relaxation in a fixed cell, 5 runs (10 atoms, 243 k-points): from 7 s (1 step) to 13 s (4 steps) on 16 vCPUs (AMD EPYC), summing to 51 s.", "r²SCAN+rVV10 finite-difference Γ-point phonons with their ground state, 3 runs (10 atoms, 400 k-points): 5.8 to 7.1 min each on 16 vCPUs (AMD EPYC), summing to 20 min.", "Together these used 5.5 vCPU-hours."]}}